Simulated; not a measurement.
{"material": "amorphous SiO₂/largely crystalline HfO₂ with an oxide layer of 75% La and 25% Rb", "family": "dipole layers between amorphous silica and largely crystalline hafnia", "design": {"dopant": "Rb", "codopant": "La", "share": 75}, "added_cations_1e14_per_cm2": {"La": 5.44, "Rb": 1.81}, "method": "Learned potentials made this structure. NEP89 quenched the two films, and PET-MAD relaxed them, and then, with every mass set to 25 u, melted the middle of the stack at 5000 K, held it at 3200 K for 4.5 ps, cooled it to 1400 K in 9 ps and then to 100 K, and relaxed it. r²SCAN at 500 eV (PAW, Γ point, dipole correction) then relaxed it for up to 12 steps, towards 0.12 eV/Å. Atoms tagged 0 stayed where the potentials put them, and those tagged 2 moved as one body. The undoped stacks' and crystalline oxides' values were calculated beforehand in the DFT code, with the same PAW files. A threshold shift is the vacuum step of a blank, which is the same stack with a layer of HfO₂, less this stack's.", "check_against_measurements": "This method missed its check: for six elements, differences between mean shifts were 0.32 V off, where 0.25 was allowed and predicting no change gives 0.44. That supports a large change's direction, and not its size. The other quantities are unchecked. No measured shift was compared for Rb.", "limits": "There is no silicon channel, gate metal or fixed charge, and the layer was put at the interface by hand. The potentials have no explicit long-range electrostatics. PET-MAD's energies favour large dipoles more than r²SCAN's do, so it probably exaggerates differences between layers. The slab's free faces can set its gap. The melt's height is fixed by an assumed volume for each oxide, which the added thickness mostly repeats.", "note": "This is one small glass. Its step scatters from glass to glass by 0.6 to 1.2 V, depending on the layer, so only the mean of many is a prediction. A state's shares are as the DFT code divides it among the atoms, and another division would give other shares.", "zero_of_the_shifts": "The blank only adds HfO₂ to HfO₂, which should shift nothing, yet its vacuum step lies 0.26 ± 0.05 V from that of the stack with no layer, for an unknown cause. So the zero of these shifts is unsure by about that much, and those from the blank were mostly more negative than the measured ones.", "threshold_shift_of_all_cells_V": {"mean": -1.153, "standard_error": 0.085, "cells": 126, "mean_from_the_stack_with_no_layer": -0.885}, "r2SCAN": {"vacuum_step_hafnia_less_silica_eV": -1.21, "slab_gap_eV": 3.816, "highest_filled_state_shares": {"Si": 0.04, "O": 0.95, "Hf": 0.0, "La": 0.0, "Rb": 0.01}, "lowest_empty_state_shares": {"Si": 0.0, "O": 0.41, "Hf": 0.55, "La": 0.03, "Rb": 0.0}, "threshold_shift_V": -0.396, "largest_force_left_eV_per_angstrom": 0.12, "dopants": {"La": {"effective_coordination_number": 5.18, "oxygen_bond_angstrom": 2.431, "share_of_its_oxygens_on_Si": 0.5, "share_of_its_oxygens_on_Hf": 0.54}, "Rb": {"effective_coordination_number": 4.23, "oxygen_bond_angstrom": 2.847, "share_of_its_oxygens_on_Si": 1.0, "share_of_its_oxygens_on_Hf": 0.0}}, "Si_O_Si_bridges": 42, "oxygens_on_one_Si": 12, "O_O_bonds": 0}, "structure_from_the_learned_potentials": {"cell_angstrom": [10.5, 10.5, 30.0], "elements": "Si Si O O Si O O Si O Si Si Si O O O O Si Si O O O O Si O O O O O Si O Si O O O O O Si O Si O Si O O O O O O O O O Si O Si Si Si Si O Si O O O O O Si Si O O O O O O Si O Hf O Hf O O O O O O O O O Hf O Hf Hf O O O O O O Hf Hf O Hf Hf O O O O O O Hf Hf O Hf Hf Hf O O Hf O Hf O O Hf O Hf O O Hf Hf O Hf O O O O O O Hf O O O O Hf O Hf O O La La O Rb O O O O O Rb La La La La O O O O", "tags": "011000010001101000101101010110100101011010111000000101110001111011010101222121111121211212211212111121122221112122212222222212112221112211221111111111111111111111", "positions_angstrom": [[4.136, 7.156, 6.523], [2.118, 5.08, 14.101], [4.15, 9.585, 14.151], [8.192, 3.64, 8.841], [0.783, 10.255, 6.175], [3.46, 0.611, 9.207], [5.888, 6.121, 8.742], [0.945, 2.443, 13.87], [10.328, 5.417, 8.12], [1.398, 2.364, 6.669], [1.23, 7.497, 6.094], [3.566, 1.794, 12.247], [1.732, 6.48, 14.886], [1.045, 3.868, 6.245], [3.145, 0.324, 11.715], [9.166, 0.664, 9.04], [3.33, 0.616, 7.6], [4.938, 7.411, 9.138], [0.901, 1.137, 14.791], [4.761, 0.127, 7.06], [6.792, 10.466, 14.148], [2.317, 2.4, 13.034], [5.347, 4.935, 7.72], [2.426, 8.824, 10.368], [4.253, 4.158, 8.629], [9.718, 6.828, 15.824], [7.31, 9.97, 7.276], [6.042, 4.325, 10.626], [0.689, 7.384, 15.826], [4.71, 5.647, 6.404], [7.229, 3.284, 10.11], [0.608, 2.029, 8.05], [0.932, 1.259, 5.54], [0.978, 0.482, 10.204], [3.703, 7.352, 8.082], [3.81, 2.828, 11.015], [5.804, 9.42, 7.344], [6.058, 2.218, 9.617], [0.858, 6.053, 11.619], [8.168, 1.87, 6.895], [0.021, 1.498, 9.411], [9.794, 10.191, 6.771], [2.153, 5.382, 12.492], [5.206, 1.016, 15.755], [0.962, 3.958, 14.48], [0.265, 6.257, 5.651], [1.03, 7.616, 7.724], [5.348, 8.243, 6.276], [2.071, 10.156, 7.193], [5.714, 8.797, 8.848], [7.937, 3.423, 7.268], [8.139, 3.16, 11.441], [8.584, 0.428, 7.518], [2.484, 10.381, 10.272], [4.863, 3.368, 9.939], [9.738, 3.393, 11.657], [6.418, 3.913, 7.091], [10.377, 4.962, 6.558], [2.784, 7.264, 5.666], [4.68, 7.324, 10.73], [1.295, 6.126, 10.07], [4.85, 1.585, 13.209], [10.06, 9.071, 19.078], [0.256, 6.779, 8.889], [5.194, 0.306, 14.278], [3.537, 4.66, 14.705], [2.973, 2.084, 6.97], [9.606, 7.53, 9.656], [0.846, 8.879, 5.324], [10.107, 4.959, 11.849], [8.918, 4.305, 6.313], [0.375, 0.004, 15.869], [3.607, 0.337, 24.612], [10.227, 7.335, 23.148], [6.093, 2.086, 22.848], [8.518, 5.568, 20.378], [6.091, 5.585, 22.856], [4.499, 3.816, 20.878], [10.002, 0.369, 20.992], [7.202, 2.114, 18.856], [1.412, 7.233, 17.299], [0.814, 4.107, 17.212], [0.842, 9.083, 22.856], [6.992, 5.571, 15.819], [0.84, 5.586, 22.862], [0.8, 7.4, 19.312], [9.997, 5.709, 18.969], [2.314, 2.086, 24.24], [6.039, 0.37, 19.128], [8.856, 3.834, 24.617], [8.816, 2.091, 22.653], [0.973, 8.99, 15.404], [2.267, 0.258, 20.791], [3.569, 2.092, 22.656], [7.517, 0.143, 20.472], [10.227, 3.835, 23.145], [3.506, 1.902, 20.585], [9.996, 7.306, 21.029], [0.63, 3.804, 19.117], [8.556, 2.104, 20.457], [6.092, 9.084, 22.853], [9.293, 10.473, 15.832], [9.945, 3.85, 20.917], [3.568, 9.083, 22.66], [3.605, 3.835, 24.615], [8.814, 5.584, 22.66], [2.313, 5.584, 24.245], [3.491, 9.07, 20.504], [2.133, 5.192, 19.399], [8.718, 8.989, 20.571], [2.313, 9.084, 24.244], [0.809, 0.378, 19.329], [8.856, 0.338, 24.607], [8.854, 7.335, 24.618], [7.562, 9.084, 24.241], [6.901, 10.024, 17.508], [10.23, 0.336, 23.14], [6.414, 3.834, 24.666], [3.564, 5.584, 22.658], [7.564, 2.086, 24.237], [3.604, 7.334, 24.613], [4.98, 0.336, 23.142], [6.417, 0.337, 24.666], [1.164, 3.834, 24.672], [3.668, 5.798, 20.588], [7.562, 5.584, 24.243], [4.867, 5.674, 19.001], [5.917, 3.758, 19.073], [1.167, 0.336, 24.666], [1.164, 7.337, 24.676], [6.414, 7.336, 24.669], [7.364, 3.853, 20.725], [4.814, 0.289, 21.008], [2.093, 9.133, 18.945], [4.976, 3.835, 23.141], [8.816, 9.081, 22.658], [5.046, 3.864, 17.203], [7.608, 7.424, 19.968], [0.842, 2.087, 22.853], [4.977, 7.333, 23.142], [4.763, 7.439, 21.067], [7.436, 0.672, 15.947], [2.269, 7.364, 20.683], [1.942, 2.303, 19.423], [6.386, 7.071, 17.679], [9.012, 4.713, 16.558], [4.71, 1.917, 19.003], [9.56, 9.454, 11.647], [7.492, 5.07, 18.531], [0.769, 7.471, 12.338], [4.311, 7.298, 16.709], [10.136, 2.444, 12.909], [1.137, 0.337, 17.24], [7.531, 6.64, 11.072], [3.106, 5.27, 17.113], [3.163, 8.05, 12.307], [5.796, 3.754, 15.143], [3.363, 9.283, 16.833], [10.422, 2.792, 10.346], [9.928, 2.038, 18.974], [4.705, 9.3, 18.841], [7.757, 2.628, 15.805]]}, "structure_after_r2SCAN": {"cell_angstrom": [10.5, 10.5, 30.0], "elements": "Si Si O O Si O O Si O Si Si Si O O O O Si Si O O O O Si O O O O O Si O Si O O O O O Si O Si O Si O O O O O O O O O Si O Si Si Si Si O Si O O O O O Si Si O O O O O O Si O Hf O Hf O O O O O O O O O Hf O Hf Hf O O O O O O Hf Hf O Hf Hf O O O O O O Hf Hf O Hf Hf Hf O O Hf O Hf O O Hf O Hf O O Hf Hf O Hf O O O O O O Hf O O O O Hf O Hf O O La La O Rb O O O O O Rb La La La La O O O O", "tags": "011000010001101000101101010110100101011010111000000101110001111011010101222121111121211212211212111121122221112122212222222212112221112211221111111111111111111111", "positions_angstrom": [[4.136, 7.156, 6.523], [2.214, 5.002, 14.025], [4.235, 9.513, 14.064], [8.192, 3.64, 8.841], [0.783, 10.255, 6.175], [3.46, 0.611, 9.207], [5.888, 6.121, 8.742], [0.989, 2.414, 13.82], [10.328, 5.417, 8.12], [1.398, 2.364, 6.669], [1.23, 7.497, 6.094], [3.598, 1.754, 12.218], [1.914, 6.427, 14.806], [1.045, 3.868, 6.245], [3.152, 0.286, 11.701], [9.166, 0.664, 9.04], [3.33, 0.616, 7.6], [4.938, 7.411, 9.138], [0.994, 1.091, 14.708], [4.761, 0.127, 7.06], [6.876, 10.395, 13.989], [2.341, 2.39, 12.961], [5.347, 4.935, 7.72], [2.427, 8.801, 10.326], [4.253, 4.158, 8.629], [9.893, 6.779, 15.726], [7.31, 9.97, 7.276], [6.055, 4.318, 10.613], [0.862, 7.342, 15.728], [4.71, 5.647, 6.404], [7.24, 3.271, 10.108], [0.608, 2.029, 8.05], [0.932, 1.259, 5.54], [0.982, 0.466, 10.196], [3.703, 7.352, 8.082], [3.846, 2.794, 10.997], [5.804, 9.42, 7.344], [6.075, 2.209, 9.598], [0.88, 6.01, 11.604], [8.168, 1.87, 6.895], [0.028, 1.485, 9.409], [9.794, 10.191, 6.771], [2.186, 5.306, 12.42], [5.326, 0.86, 15.694], [1.012, 3.933, 14.427], [0.265, 6.257, 5.651], [1.03, 7.616, 7.724], [5.348, 8.243, 6.276], [2.071, 10.156, 7.193], [5.714, 8.797, 8.848], [7.937, 3.423, 7.268], [8.148, 3.127, 11.435], [8.584, 0.428, 7.518], [2.484, 10.357, 10.258], [4.879, 3.355, 9.922], [9.748, 3.37, 11.65], [6.418, 3.913, 7.091], [10.377, 4.962, 6.558], [2.784, 7.264, 5.666], [4.703, 7.315, 10.729], [1.286, 6.108, 10.049], [4.886, 1.535, 13.176], [10.278, 9.056, 18.972], [0.256, 6.779, 8.889], [5.284, 0.226, 14.185], [3.637, 4.546, 14.594], [2.973, 2.084, 6.97], [9.603, 7.532, 9.648], [0.846, 8.879, 5.324], [10.107, 4.937, 11.84], [8.918, 4.305, 6.313], [0.509, -0.077, 15.76], [3.837, 0.331, 24.497], [10.457, 7.329, 23.033], [6.323, 2.08, 22.733], [8.738, 5.558, 20.261], [6.32, 5.578, 22.74], [4.727, 3.805, 20.759], [10.232, 0.364, 20.877], [7.41, 2.11, 18.767], [1.597, 7.228, 17.192], [1.03, 4.103, 17.112], [1.071, 9.077, 22.741], [7.175, 5.47, 15.674], [1.069, 5.58, 22.746], [1.014, 7.383, 19.21], [10.218, 5.69, 18.862], [2.544, 2.08, 24.125], [6.264, 0.361, 19.028], [9.085, 3.828, 24.502], [9.046, 2.084, 22.538], [1.141, 8.937, 15.273], [2.498, 0.246, 20.678], [3.799, 2.086, 22.541], [7.748, 0.13, 20.358], [10.456, 3.829, 23.03], [3.727, 1.891, 20.467], [10.221, 7.301, 20.915], [0.851, 3.8, 19.006], [8.777, 2.104, 20.348], [6.321, 9.078, 22.738], [9.424, 10.331, 15.672], [10.164, 3.847, 20.809], [3.797, 9.077, 22.544], [3.835, 3.829, 24.5], [9.043, 5.578, 22.545], [2.543, 5.578, 24.13], [3.72, 9.056, 20.387], [2.356, 5.177, 19.293], [8.936, 8.974, 20.457], [2.542, 9.078, 24.128], [1.024, 0.372, 19.234], [9.085, 0.332, 24.492], [9.084, 7.329, 24.503], [7.792, 9.077, 24.126], [7.129, 9.99, 17.416], [10.46, 0.329, 23.025], [6.644, 3.828, 24.551], [3.794, 5.578, 22.543], [7.794, 2.08, 24.122], [3.834, 7.328, 24.498], [5.209, 0.33, 23.027], [6.646, 0.331, 24.551], [1.394, 3.827, 24.557], [3.896, 5.79, 20.475], [7.792, 5.578, 24.128], [5.083, 5.667, 18.878], [6.122, 3.749, 18.961], [1.396, 0.33, 24.551], [1.394, 7.331, 24.561], [6.644, 7.33, 24.554], [7.58, 3.86, 20.614], [5.048, 0.285, 20.893], [2.307, 9.123, 18.849], [5.206, 3.829, 23.026], [9.046, 9.075, 22.543], [5.231, 3.839, 17.099], [7.836, 7.416, 19.841], [1.072, 2.081, 22.738], [5.206, 7.327, 23.027], [4.99, 7.427, 20.951], [7.589, 0.566, 15.795], [2.498, 7.347, 20.565], [2.156, 2.289, 19.322], [6.594, 7.054, 17.549], [9.194, 4.638, 16.432], [4.921, 1.896, 18.884], [9.575, 9.415, 11.684], [7.712, 5.053, 18.401], [0.793, 7.414, 12.345], [4.51, 7.304, 16.601], [10.148, 2.417, 12.899], [1.259, 0.273, 17.132], [7.552, 6.652, 11.082], [3.306, 5.276, 17.007], [3.177, 8.044, 12.292], [5.936, 3.673, 15.03], [3.553, 9.295, 16.741], [10.434, 2.781, 10.34], [10.135, 2.042, 18.862], [4.923, 9.295, 18.727], [7.89, 2.509, 15.675]]}, "run_times": ["melt and quench of 2 cells with the learned potential PET-MAD, 64 runs (162 atoms): 1,971 to 5,144 s each on 4 vCPUs (AMD EPYC, Intel Xeon).", "r²SCAN relaxation, 126 runs (162 atoms): 99 to 1,410 s each on 16 vCPUs (AMD EPYC, Intel Xeon).", "HSE06 single point, 4 runs (162 atoms): 381 to 1,614 s each on 16 vCPUs (AMD EPYC, Intel Xeon)."]}